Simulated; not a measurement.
{"formula": "VCr2Si", "space_group": "Ama2", "property": "relaxed structure and formation energy", "method": {"name": "r²SCAN", "program": "dft", "known_error": "On magnetic metals in our tests, it missed measured formation enthalpies by 0.08 eV per atom and volumes by 2% on average. Its competing phases and elements may have used any of our builds. Put on one zero, their energies agreed within 0.13 meV per atom in nine of ten, but about one magnetic run in fifty ended in another state."}, "notes": ["A learned potential took the relaxation's first steps, and DFT finished it. No distortion of lower symmetry was looked for, except any that an order of spins or orbitals brings, so the crystal may be unstable against one.", "The hull is built from a list of measured and predicted phases of these elements, in the same method. Most of those were relaxed by a learned potential and then loosely by DFT, which in a few left the potential's cell as it was.", "In our tests the cohesive energies of 22 transition metals missed by 0.4 eV per atom on average, and a compound carries its elements' errors in proportion.", "The states at the Fermi level are averaged over about 0.1 eV.", "A label such as Cr1 counts that element's sites, in the structure's order.", "The formation energy is relative to bcc V, antiferromagnetic bcc Cr and diamond Si.", "r²SCAN puts the magnetic metals Cr, Fe and Co too low in energy beside many of their compounds, so one that has been made can seem unstable, most of all where that element is among its competing phases. In our tests, the formation energies of CoSb, Co₂P, Zr₂Co, HfCo₂, FeGe, FeSi and Cr₃Si lay about 0.1 to 0.2 eV per atom above measured ones, but those of Pt's alloys with Cr or Fe (CrPt₃, FePt, FePt₃ and Fe₃Pt) lay about as far below."], "caution": "Some of these results are doubtful; see the notes after them.", "values": {"formation_energy_eV_per_atom": -0.323, "energy_above_hull_meV_per_atom": 23, "cohesive_energy_eV_per_atom": 4.4, "band_gap_eV": 0.0, "states_at_fermi_level_per_eV_per_atom": 0.56, "unenhanced_sommerfeld_coefficient_mJ_per_K2_per_mol_of_atoms": 1.32, "density_g_per_cm3": 6.46, "volume_Å3_per_atom": 11.76, "magnetic_order": "antiferromagnetic", "kind_of_order_is_decided_in_this_method": true, "net_moment_μB_per_formula_unit": 0.0, "dimensions_of_bonding": 3, "is_polar": true, "nearest_neighbours_Å": {"V–Cr": 2.27, "Cr–Cr": 2.28, "Cr–Si": 2.53}, "neighbours": {"V": "8 Cr (2 at 2.27 to 2.28 and 6 at 2.77 to 2.79 Å), 4 Si (1 at 2.54, 2 at 2.55 and 1 at 2.56 Å) and 2 V at 2.79 Å", "Cr1": "6 Cr (2 at 2.28, 2 at 2.78 and 2 at 2.79 Å), 4 Si (2 at 2.53 and 2 at 2.55 Å) and 4 V (2 at 2.77 and 2 at 2.79 Å)", "Cr2": "4 V (1 at 2.27, 1 at 2.28 and 2 at 2.79 Å), 4 Si (1 at 2.53 and 3 at 2.54 Å) and 6 Cr (2 at 2.78 and 4 at 2.79 Å)", "Si": "8 Cr (3 at 2.53, 3 at 2.54 and 2 at 2.55 Å) and 4 V (1 at 2.54, 2 at 2.55 and 1 at 2.56 Å) [icosahedron]"}, "shortest_distances_of_other_pairs_Å": {"Si–Si": 3.91}, "lowest_mixture_of_other_formulas": [{"formula": "V3Cr3Si2", "space_group": "R32", "share_of_atoms": 0.5, "formation_energy_eV_per_atom": -0.393, "structure_is_from": "the Materials Project"}, {"formula": "VCr5Si2", "space_group": "P-4m2", "share_of_atoms": 0.5, "formation_energy_eV_per_atom": -0.243, "structure_is_from": "OQMD"}], "energy_above_that_mixture_meV_per_atom": -5}, "structure": {"cell": {"a": 4.556, "b": 6.429, "c": 6.424}, "sites": [["V", "4b", 0.25, 0.1255, 0], ["Cr", "4a", 0, 0, 0.3731], ["Cr", "4b", 0.25, 0.3748, 0.2494], ["Si", "4b", 0.25, 0.2476, 0.6237]], "relaxed_in": "r²SCAN", "before_relaxation": {"source": "a calculated one from the Open Quantum Materials Database", "space_group": "Ama2", "cell": {"a": 4.56, "b": 6.435, "c": 6.433}, "sites": [["V", "4b", 0.25, 0.1253, 0], ["Cr", "4a", 0, 0, 0.3748], ["Cr", "4b", 0.25, 0.3749, 0.2497], ["Si", "4b", 0.25, 0.2495, 0.6248]]}}, "notes_on_the_results": {"notes": ["The crystal lies 23 meV per atom above another structure of this formula, one built by analogy with a form of Mn₂VSi, in space group Fm-3m. That structure has a formation energy of −0.346 eV per atom and 12.4 Å³ per atom, and is listed with 4 atoms in its primitive cell. On its own mesh of k-points, that structure's gap is zero in r²SCAN.", "The relaxed crystal is itself among the listed phases, one from OQMD.", "DFT often gives a metal weak moments that the real one lacks, so this one's may not be real."]}, "run_times": {"relaxation_and_ground_state": ["The learned potential PET-OMat, first guess at the structure, which DFT may not use (8 atoms): 9 s on 4 vCPUs (Intel Xeon).", "r²SCAN single point, 11 runs: from 6 s (8 atoms, 320 k-points, light settings) to 46 s (16 atoms, 160 k-points, spin-polarised, light settings) on 4 vCPUs (AMD EPYC), summing to 2.8 min.", "r²SCAN single point, 11 runs (spin-polarised): from 13 s (8 atoms, 288 k-points, light settings) to 42 s (16 atoms, 448 k-points) on 16 vCPUs (AMD EPYC), summing to 5.2 min.", "r²SCAN relaxation, 8 runs (spin-polarised): from 18 s (8 atoms, 384 k-points, 5 steps) to 67 s (8 atoms, 360 k-points, 10 steps) on 16 vCPUs (AMD EPYC), summing to 4.2 min.", "r²SCAN single point (8 atoms, 288 k-points, spin-polarised, light settings): 52 s on 4 vCPUs (AMD EPYC).", "r²SCAN single point (16 atoms, 144 k-points, spin-polarised, light settings): 1.9 min on 16 vCPUs (AMD EPYC).", "r²SCAN single point with band energies (16 atoms, 448 k-points, bands at 218 k-points, spin-polarised): 79 s on 16 vCPUs (AMD EPYC).", "Together these used 3.6 vCPU-hours."]}}